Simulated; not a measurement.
{"property": "core-level binding energies and their shifts (XPS)", "surface": "Ru(0001), with a quarter layer of O in hcp hollows (2×2)", "species": "The face's own top atoms, with nothing added.", "structure_from": "r²SCAN+rVV10 in our DFT code relaxed it.", "series": ["Core levels of metals with adsorbed O, changing the metal, with its usual cover of O", "Core levels of the metals, nitrides and oxides that meet in selective deposition, changing the surface", "Core levels of Ru(0001), changing how the surface is ended"], "slab": "The slab was cut from the bulk crystal, with 4 atomic layers. The lowest 2 are held at the bulk's places. Here its cell has 64 Ru and 4 O in all, on 1.01 nm².", "definition": "A binding energy is the energy that takes one electron out of that atom's core shell, with the other electrons relaxed and the nuclei held, as in the main line of an X-ray photoelectron spectrum (XPS). It counts from the Fermi level. For a shift from a gas, the clean face's work function is added. A shift is this line less the other, so that a positive one is a higher binding energy. Its initial-state part is the change in the depth of the shell's Kohn–Sham level without a hole, and its final-state part is the rest, which is negative where the hole is better screened. Satellites, multiplets and vibrations are left out.", "method": "Plane-wave PAW DFT in VASP 6.6.1, in r²SCAN, RPBE and PBEsol, all on that one structure, with a cutoff of 450 eV, real-space projectors, Gaussian smearing of 0.15 eV, a shifted 3×3 mesh, and the Coulomb kernel cut off across the vacuum. The PAW files are Ru and O. Each energy is the difference of two self-consistent total energies, with and without the hole (ΔSCF). The hole is spherical and has no spin, and the rest of the core is frozen. The runs have no spin. The electron goes to the Fermi level. Our own classical correction, for a charge and its mirror image with the calculated dipole, takes out the repulsion of the hole's periodic images. Charges are Bader's, from critic2, and count the hole's own. They're only a rough guide to a shift, since a hole makes its atom's basin swell, and the border between two atoms of one element moves easily. A bond here is a distance within about 0.4 Å of the sum of two covalent radii.", "scale": "The calculation gives only differences, so each functional is made to match one measured line of each element, which no shift depends on: O 1s at 539.9 eV in H2O gas (as given by Ozaki et al., 2016); Ru 3d5/2 at 280 eV from the Fermi level in ruthenium (as given by the X-Ray Data Booklet).", "known_errors": "Our lab check was on faces of metals, clean and with atoms or small molecules. r²SCAN missed 19 measured shifts of the substrate's own top atoms by 0.07 eV on average, or 20% of their mean size (RPBE by 0.06 eV and PBEsol by 0.06 eV), and by 0.1 at most, and had the right sign in 15 of the 15 of 0.2 eV or more. It missed 34 binding energies by 0.20 eV on average, or 0.05% (RPBE by 0.26 eV and PBEsol by 0.27 eV), and by 0.7 at most. In a change of those from one species or surface to another it missed by 0.29 eV, or 23% of the changes' mean size. That met our own marks. On the molecules by which we chose the PAW files, r²SCAN's shifts differed on average from those of all-electron PySCF, whose whole core relaxes, by 0.03 eV for O (2%; 8 molecules; 0.05 eV in the final-state part alone) and 0.34 eV for Ru (5%; 3 molecules; 0.07 eV in the final-state part alone). In tests on Al, Cu or Ru, a line moved by 0.02 eV on average and 0.07 at most with the holes twice as far apart, at the same coverage (6 holes, in PBEsol); by 0.01 eV on average and 0.02 at most with a finer k-mesh (6 holes, in PBEsol); by 0.04 eV on average and 0.14 at most with a cutoff of 600 eV and exact projectors (6 holes, in r²SCAN). At the top of a tall species the holes' distance moved one by 0.11 eV. No thicker slab of a metal was tested. A line also depends on its structure: bonds 0.02 Å shorter moved one molecule's Hf 4f by 0.22 eV.", "substrate": {"about": "Its own lines are of a hole in a supercell of 96 atoms of the bulk crystal, at the slab's calculated lattice. The scales' crystals have lattices of their own, so even a pure metal's line can differ a little from the one that sets its scale.", "binding_energy_eV": {"Ru 3d5/2": {"r²SCAN": 279.99, "RPBE": 280.0, "PBEsol": 279.99}}, "clean_face's_work_function_eV": {"r²SCAN": 5.21, "RPBE": 5.02, "PBEsol": 5.3}}, "lines": [{"line": "O 1s", "atom": "O1", "which_is": "O bonded to 3 Ru", "atoms_like_it_with_itself": 4, "bond_lengths_ang": {"Ru": [2.0, 2.0, 2.0]}, "height_over_the_clean_face's_outermost_heavy_atom_ang": 0.0, "binding_energy_eV": {"r²SCAN": 530.12, "RPBE": 530.24, "PBEsol": 530.45}, "in_r²SCAN": {"bader_charge_without_and_with_the_hole_e": [-0.87, -0.65], "correction_for_the_hole's_images_already_included_eV": 0.0}}, {"line": "Ru 3d5/2", "atom": "Ru2", "which_is": "Ru bonded to O and 9 Ru", "atoms_like_it_with_itself": 12, "bond_lengths_ang": {"O": [2.0], "Ru": "2.54 to 2.86"}, "height_over_the_clean_face's_outermost_heavy_atom_ang": -1.1, "binding_energy_eV": {"r²SCAN": 280.1, "RPBE": 280.07, "PBEsol": 280.07}, "shifts": [{"from": "the substrate's own line", "eV": {"r²SCAN": 0.1, "RPBE": 0.08, "PBEsol": 0.08}, "initial-state_part_in_r²SCAN_eV": 0.16, "final-state_part_in_r²SCAN_eV": -0.06}], "in_r²SCAN": {"bader_charge_without_and_with_the_hole_e": [0.22, -0.09], "correction_for_the_hole's_images_already_included_eV": 0.0}}, {"line": "Ru 3d5/2", "atom": "Ru3", "which_is": "Ru bonded to 9 Ru", "atoms_like_it_with_itself": 4, "bond_lengths_ang": {"Ru": "2.55 to 2.70"}, "height_over_the_clean_face's_outermost_heavy_atom_ang": -1.2, "binding_energy_eV": {"r²SCAN": 279.49, "RPBE": 279.5, "PBEsol": 279.53}, "shifts": [{"from": "the substrate's own line", "eV": {"r²SCAN": -0.51, "RPBE": -0.49, "PBEsol": -0.47}, "initial-state_part_in_r²SCAN_eV": -0.44, "final-state_part_in_r²SCAN_eV": -0.07}], "in_r²SCAN": {"bader_charge_without_and_with_the_hole_e": [0.0, -0.28], "correction_for_the_hole's_images_already_included_eV": 0.0}}, {"line": "Ru 3d5/2", "atom": "Ru4", "which_is": "Ru bonded to 12 Ru", "atoms_like_it_with_itself": 16, "bond_lengths_ang": {"Ru": "2.55 to 2.75"}, "height_over_the_clean_face's_outermost_heavy_atom_ang": -3.2, "binding_energy_eV": {"r²SCAN": 280.2, "RPBE": 280.18, "PBEsol": 280.17}, "shifts": [{"from": "the substrate's own line", "eV": {"r²SCAN": 0.2, "RPBE": 0.18, "PBEsol": 0.17}, "initial-state_part_in_r²SCAN_eV": 0.21, "final-state_part_in_r²SCAN_eV": -0.01}], "in_r²SCAN": {"bader_charge_without_and_with_the_hole_e": [0.05, -0.26], "range_of_the_like_atoms'_initial-state_shifts_from_this_one_eV": [-0.11, 0.01], "correction_for_the_hole's_images_already_included_eV": 0.0}}], "agreement_of_the_functionals": {"shifts_whose_sign_they_agree_on": 2, "shifts_whose_sign_they_disagree_on": 0, "other_shifts_within_0.1_eV_of_zero_in_one_or_more": 1, "their_mean_span": "0.03 eV, or 11% of the shifts' mean size"}, "structure": {"about": "In Å, with z along the outward normal. The atoms with lines are numbered, and the slab's nearest atoms follow.", "cell_ang": [[10.788, 0.0, 0.0], [-5.394, 9.343, 0.0], [0.0, 0.0, 18.0]], "atoms": ["O1 0.00 0.00 0.00", "Ru2 -3.97 -0.83 -1.13", "Ru3 -2.70 1.56 -1.23", "Ru4 -6.72 2.35 -3.22", "Ru 1.43 -0.82 -1.13", "Ru 0.00 1.65 -1.13", "Ru -1.43 -0.83 -1.13", "O -5.40 0.00 0.00", "Ru -2.70 -3.02 -1.13", "Ru -1.32 2.35 -3.22", "Ru -2.70 -0.03 -3.22", "Ru -4.07 2.35 -3.22", "Ru -8.09 1.56 -1.23", "Ru -4.02 -2.32 -3.22", "Ru -5.39 1.65 -1.13", "Ru -6.66 3.85 -1.13", "Ru -5.39 4.64 -3.22", "Ru -5.39 1.55 -5.37", "Ru -6.74 3.89 -5.37", "Ru -8.09 1.55 -5.37", "Ru -5.40 0.00 -3.28", "Ru -8.09 4.67 -3.28", "Ru -1.27 3.85 -1.13", "Ru -5.39 -3.12 -1.23", "Ru -4.12 3.85 -1.13", "Ru -8.09 -0.03 -3.22", "Ru -9.46 2.35 -3.22", "Ru -6.82 -0.83 -1.13"]}, "run_times": ["the ground state of a slab in VASP, in PBEsol and then RPBE and then r²SCAN (68 atoms): 1,067 s on 16 vCPUs (AMD EPYC).", "a core hole of a slab in VASP, in PBEsol and then RPBE and then r²SCAN, 4 runs (68 atoms): 1,209 to 1,334 s each on 16 vCPUs (AMD EPYC).", "a ground state or a core hole in VASP, with no result as it stopped with an error: 14 s on 16 vCPUs (AMD EPYC).", "a ground state or a core hole in VASP, with no result as it ran out of memory, 2 runs: 14 to 15 s each on 16 vCPUs (AMD EPYC).", "the ground state of a crystal in VASP, in PBEsol and then RPBE and then r²SCAN (96 atoms): 3,240 s on 32 vCPUs (AMD EPYC).", "a core hole of a crystal in VASP, in PBEsol and then RPBE and then r²SCAN (96 atoms): 4,464 s on 32 vCPUs (AMD EPYC)."]}